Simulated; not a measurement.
{"formula": "ZnV4S8", "space_group": "F-43m", "property": "band gap", "method": {"name": "HSE06, without phonons or spin–orbit coupling", "program": "dft", "known_error": "In our tests on 44 magnetic insulators of 3d metals, HSE06 missed the measured gap, mostly an edge of absorption, by 0.7 eV on average, and was usually too wide."}, "notes": ["HSE06 can open a false gap in a magnetic chalcogenide, pnictide or intermetallic compound of V, Cr, Fe, Co or Ni that is really a metal, or make a real gap far too wide: in one of our tests three times the measured one.", "The remaining notes are on the crystal's structure and ground state.", "r²SCAN can choose the wrong magnetic order, or give one to a crystal that really has none."], "values": {"band_gap_eV": 1.44, "gap_type": "direct", "valence_top_at": "Γ", "conduction_bottom_at": "Γ", "least_direct_gap_eV": 1.44}, "structure": {"cell": {"a": 9.764}, "sites": [["Zn", "4a", 0, 0, 0], ["V", "16e", 0.3889, 0.3889, 0.3889], ["S", "16e", 0.1358, 0.1358, 0.1358], ["S", "16e", 0.6258, 0.6258, 0.6258]], "relaxed_in": "r²SCAN", "starting_structure": "a calculated one from the Alexandria database"}, "ground_state": {"method": "r²SCAN", "program": "dft", "energy_above_hull_meV_per_atom": 0, "band_gap_eV": 0.65, "magnetic_order": "ferromagnetic"}, "notes_on_the_results": {"notes": ["Both edges belong to the minority spin."]}, "run_times": {"this_property": ["HSE06 single point with band energies (13 atoms, 3×3×3 k-mesh, bands at 6 k-points, spin-polarised): 37 s on 16 vCPUs (AMD EPYC)."]}}